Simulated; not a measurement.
{"formula": "Sr2BiPoO6", "space_group": "P2_1/c", "property": "optical response and colour of a metal", "method": {"name": "r²SCAN", "program": "dft", "known_error": "In our tests on 21 metals, its reflectance near 633 nm missed the measured one by 4 percentage points in the median, but by 19 to 28 in copper, TiN and AuAl₂, and in an earlier test by 38 in VN."}, "notes": ["The spectrum is that of independent particles, without local fields or spin–orbit coupling. The free electrons' damping isn't calculated, but taken as 0.1 eV. The transitions between bands are smeared by 0.1 eV, and their lifetimes, which would smooth peaks and dips, are left out.", "A reflectance is a flat surface's at normal incidence, and the colour is that of its mirror reflection in daylight. They and ε are means over polarisations. The film is free-standing and has that mean ε, and the sunlight is AM1.5G. The sphere is far smaller than the wavelength, and a value for a range is a mean over photon energy.", "The lowest plasmon is taken as the first energy at which ε₁ rises through zero with an ε₂ under 2, or under 5 if that zero is sharp. The strongest peak of energy loss can lie far higher.", "The remaining notes are on the crystal's structure and ground state.", "Rough estimates, from structures that learned potentials relaxed, put some other structures of this formula higher, and DFT didn't calculate them.", "Nearly all the compounds of Po from which the hull is built are copies of like elements' compounds, so a missing competing phase is likelier than usual."], "structure": {"cell": {"a": 5.963, "b": 6.166, "c": 10.413, "beta": 124.9}, "sites": [["Sr", "4e", 0.2357, 0.0506, 0.7496], ["Bi", "2a", 0, 0, 0], ["Po", "2d", 0.5, 0, 0.5], ["O", "4e", 0.1509, 0.1987, 0.4464], ["O", "4e", 0.2486, 0.7075, 0.4439], ["O", "4e", 0.3585, 0.0416, 0.2546]], "relaxed_in": "r²SCAN", "starting_structure": "a guess, made by putting other elements into another crystal's structure, with its cell estimated from like compounds, by learned potentials and a fit to DFT's volumes"}, "values": {"unscreened_plasma_energy_of_free_electrons_eV": 2.93, "least_unscreened_plasma_energy_over_polarisations_eV": 2.79, "polarisation_of_plasmon_and_onset": "none, as they are those of the mean ε", "lowest_plasmon_eV": 1.26, "interband_onset_eV": 2.39, "width_of_clear_window_above_plasmon_eV": 1.13, "reflectance_percent": {"450 nm": 15, "550 nm": 14, "633 nm": 10, "650 nm": 9}, "permittivity_at_633_nm": {"ε1": 3.7, "ε2": 0.22}, "interband_ε2": {"0.5 eV": 0.12, "0.75 eV": 0.24, "1 eV": 0.18, "1.25 eV": 0.17, "1.5 eV": 0.16, "2 eV": 0.13, "3 eV": 1.3, "5 eV": 2.9}, "colour_CIELAB": {"L*": 44, "a*": -5, "b*": -5, "C*": 7}, "sunlight_absorbed_by_an_opaque_piece_percent": 73, "daylight_through_a_10_nm_film_percent": 89, "width_of_hyperbolic_range_eV": 0.0, "absorption_of_a_small_sphere_in_water_um2_per_um3": {"400 to 700 nm": 3.7, "700 to 1350 nm": 17}, "mean_interband_ε2_from_800_to_2500_nm": 0.19}, "ground_state": {"method": "r²SCAN", "program": "dft", "energy_above_hull_meV_per_atom": 22, "magnetic_order": "none"}, "notes_on_the_results": {"notes": ["The free electrons' plasma energy is 2.93 eV (3.0 along b, 3.0 along a and 2.8 perpendicular to the ab plane). With the transitions between bands, the lowest plasmon lies at 1.26 eV, where the mean ε₁ rises through zero and ε₂, with the free electrons' part, is 0.60.", "Up to 8 eV, the mean ε₂ of the transitions between bands has local peaks of 0.24 at 0.8 eV, 1.4 at 2.8 eV, 5.1 at 4.1 eV and 6.1 at 6.1 eV. It first reaches 1 at 2.39 eV. It stays under 1 from the plasmon up to 2.39 eV, which is a clear window of 1.13 eV.", "Between 0.5 and 5 eV, a small sphere of it in water absorbs with its most prominent peak at 1.00 eV, where its cross-section for each volume is 81 μm² per μm³ and ε is −3.6 + 1.1i for the polarisation that absorbs most. The sphere's plasmon needs ε₁ near −3.5 and a small ε₂.", "From 1.21 eV to 1.29 eV, ε₁ is negative for one polarisation and positive for another. But to count as hyperbolic it has to be larger in size than ε₂ in both, and no such range is 0.05 eV wide. Within that stretch it comes nearest at 1.24 eV, where ε is −0.45 + 0.62i along b and 0.36 + 0.58i perpendicular to the ab plane."]}, "run_times": {"this_property": ["r²SCAN single point with independent-particle optics (20 atoms, 200 k-points, 115 empty bands, k·p interpolation between the k-points): 2.0 h on 16 vCPUs (AMD EPYC)."]}}